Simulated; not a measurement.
{"formula": "CuPO3F·2H2O", "space_group": "P2_1/c", "property": "magnetic ground state among collinear orders", "method": {"name": "r²SCAN+U+rVV10 (U = 3 eV on Cu)", "program": "dft", "known_error": "It can choose the wrong order, or give one to a crystal that really has none, and on three antiferromagnets of divalent Cu in our tests, r²SCAN with a U made the strongest coupling 1.3 to 1.9 times the measured one. Its competing phases and elements may have used one too. Put on one zero, their energies agreed within 0.13 meV per atom in nine of ten, but about one magnetic run in fifty ended in another state."}, "notes": ["The moments are spins alone, and a site's is that within a sphere whose radius is about 0.4 of its atom's shortest bond.", "A label such as O1 counts that element's sites, in the structure's order.", "In our tests on ten oxides and oxychlorides of divalent Cu, the gap in r²SCAN with a U missed measured ones by 0.4 eV on average, and was from 1.0 too narrow to 0.4 too wide."], "caution": "Some of these results are doubtful; see the notes after them.", "values": {"magnetic_order": "antiferromagnetic", "kind_of_order_is_decided_in_this_method": true, "net_moment_μB_per_formula_unit": 0.0, "site_moments_μB": {"Cu": [0.76, -0.76], "O1": [0.05, -0.05], "O3": [0.04, -0.04]}, "list_of_orders": [{"order": "the ground state's order (spins opposed in all of the Cu–Cu pairs at 3.23 Å, none at 4.65 Å, all at 6.72 Å and all at 6.82 Å)", "energy_meV_per_magnetic_atom": -3.7}, {"order": "spins opposed in all of the Cu–Cu pairs at 3.23 Å, none at 4.65 Å, none at 6.72 Å and none at 6.82 Å", "energy_meV_per_magnetic_atom": -3.7}, {"order": "spins opposed in none of the Cu–Cu pairs at 3.23 Å, half at 4.65 Å, half at 6.72 Å and none at 6.82 Å", "energy_meV_per_magnetic_atom": -2.2}, {"order": "spins opposed in none of the Cu–Cu pairs at 3.23 Å, half at 4.65 Å, half at 6.72 Å and all at 6.82 Å", "energy_meV_per_magnetic_atom": -2.2}, {"order": "parallel spins", "energy_meV_per_magnetic_atom": 0}]}, "structure": {"cell": {"a": 7.501, "b": 7.678, "c": 9.071, "beta": 113.14}, "sites": [["Cu", "4e", 0.1124, 0.1842, 0.0482], ["H", "4e", 0.3088, 0.7376, 0.0253], ["H", "4e", 0.4111, -0.0075, 0.1159], ["H", "4e", 0.4442, 0.1715, 0.0417], ["H", "4e", 0.4971, 0.7197, 0.1841], ["P", "4e", 0.0456, 0.5052, 0.816], ["O", "4e", 0.0749, 0.5211, 0.6593], ["O", "4e", 0.0807, 0.676, 0.9068], ["O", "4e", 0.1581, 0.1464, 0.4134], ["O", "4e", 0.3914, 0.1213, 0.1169], ["O", "4e", 0.4387, 0.713, 0.585], ["F", "4e", 0.177, 0.5319, 0.2353]], "relaxed_in": "r²SCAN+U+rVV10 (U = 3 eV on Cu)", "starting_structure": "a measured one from the Crystallography Open Database"}, "ground_state": {"method": "r²SCAN+U+rVV10", "program": "dft", "energy_above_hull_meV_per_atom": 0}, "notes_on_the_results": {"notes": ["By their coarse meshes of k-points, the list's energies can be several meV off.", "Spins are opposed in all of the Cu–Cu pairs at 3.23 Å and in none at 4.65 Å. The spins form alternating (100) layers, 1.6 to 5.3 Å apart.", "This is the lowest state found from 15 collinear starts. The list's distances and energies, per Cu, are from rougher runs with fewer k-points, on the structure relaxed from parallel spins. With the two compared states relaxed and with the full k-points, this state lies 3.7 meV per Cu below parallel spins. The list leaves out further states, from −1.6 up.", "The electrons with a U may settle in several states, and this is the lowest that a search found in this cell."]}}